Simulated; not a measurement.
{"formula": "LaNCl3", "space_group": "P-1", "property": "Bader charges", "method": {"name": "r²SCAN+rVV10, with Bader's analysis of the density", "program": "our DFT code", "known_error": "In our tests on over 100 crystals, our DFT code's and VASP's mean charges of an element differed by 0.01 e in the median, and by about 0.3 e at most, in perchlorates, where our DFT code's match a calculation with all the electrons."}, "notes": ["A Bader charge is not an oxidation state: in a salt it's usually smaller, and in an alloy it also counts how the atoms share the space.", "Our own script averages the atoms' charges, and gives any maximum of the density on a bond between two like atoms of a non-metal or metalloid to those atoms.", "The remaining notes are on the crystal's structure and ground state.", "The gap of a halide in r²SCAN+rVV10 is typically 25 to 35% too narrow, by our tests."], "caution": "The crystal's structure or ground state is in some doubt; see the notes after the results.", "structure": {"cell": {"a": 4.407, "b": 8.58, "c": 8.568, "alpha": 69.79, "beta": 76.61, "gamma": 74.9}, "sites": [["La", "2i", 0.1524, 0.2637, 0.4235], ["N", "2i", 0.1289, -0.0225, -0.0049], ["Cl", "2i", -0.026, 0.3816, 0.703], ["Cl", "2i", 0.3434, 0.9282, 0.3698], ["Cl", "2i", 0.2758, 0.6858, 0.7928]], "relaxed_in": "r²SCAN+rVV10", "starting_structure": "a calculated one from the Alexandria database"}, "values": {"mean_charges_e": {"La": 2.12, "N": -0.01, "Cl": -0.7}, "mean_basin_volumes_Å3": {"La": 20.7, "N": 17.6, "Cl": 32.7}}, "ground_state": {"method": "r²SCAN+rVV10", "program": "our DFT code", "energy_above_hull_meV_per_atom": 105, "magnetic_order": "none"}, "notes_on_the_results": {"notes": ["The basins leave out 6% of the cell, where the density is under 0.001 electrons per bohr³.", "The remaining notes are on the crystal's structure and ground state.", "The crystal's relaxation moved far from the starting structure."]}, "run_times": {"this_property": ["Our DFT code, r²SCAN+rVV10 single point with Bader charges (10 atoms, 140 k-points): 15 s on 16 vCPUs (Intel Xeon)."]}}